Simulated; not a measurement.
{"formula": "Ag2PdCl5", "space_group": "Cmcm", "property": "orbital make-up of the electronic states", "method": {"name": "r²SCAN+rVV10, with Löwdin's projections of the states", "program": "our DFT code", "known_error": "In our tests on 61 crystals, our DFT code and VASP agreed within 0.05 eV on a centre and 1 point on a share nine times in ten, but another choice of orbitals often changes a share by 10 to 60% of itself, and typically moves a centre by 0.1 eV, or by 0.3 for an early metal's d and 0.7 for a metal's p."}, "notes": ["Our DFT code projects the states on free atoms' orbitals, made orthogonal by Löwdin's method, and our own script averages over energy, so counts and shares are approximate.", "A shell's centre is the mean energy of the middle 80% of its filled states, over all its element's atoms, and its marks are the means around their 10% and 90% points. Its count includes its share of the bonds, so a formally empty shell has one too.", "Energies are from the Fermi level, and states are counted down to −12 eV, or −17 for Cl 3p. A shell may have gaps between its marks, so its centre is a mean and needn't be a level. Weight in a distant band can pull a mark far out, and the centre too.", "Densities of states are of both spins, and are converged to about 5%, except beside narrow peaks and in dips. Those at the Fermi level are averaged over about 0.1 eV, so beside a steep edge they take in its tail.", "The rest of the states lies in shells that aren't named, such as most elements' outer s, or in no orbital, as between the atoms. Most metals' empty p shells aren't projected on, so their neighbours' counts and shares take in part of that weight."], "caution": "The crystal's structure or ground state is in some doubt; see the notes after the results.", "values": {"filled_shells": {"Ag 4d": {"electrons_per_atom": 9.9, "centre_eV": -2.33, "lower_mark_eV": -4.0, "upper_mark_eV": -1.0}, "Pd 4d": {"electrons_per_atom": 8.5, "centre_eV": -3.42, "lower_mark_eV": -5.6, "upper_mark_eV": -1.3}, "Cl 3p": {"electrons_per_atom": 5.4, "centre_eV": -3.3, "lower_mark_eV": -5.4, "upper_mark_eV": -1.0}}, "states_at_the_fermi_level_per_eV_per_atom": 0.087, "mean_states_per_eV_per_atom_in_ranges_from_the_fermi_level": {"−1.5 to 0 eV": 0.83, "−0.3 to 0 eV": 0.29, "0 to 0.3 eV": 0.081, "0 to 1.5 eV": 0.25}, "shares_at_the_fermi_level_percent": {"Cl 3p": 51, "Pd 4d": 34, "Ag 4d": 12, "the rest": 4}, "states_at_the_fermi_level_per_eV_per_atom_of_its_element": {"Ag 4d": 0.041, "Pd 4d": 0.23, "Cl 3p": 0.071}}, "structure": {"cell": {"a": 5.115, "b": 12.36, "c": 12.213}, "sites": [["Ag", "8f", 0, 0.1521, 0.0743], ["Pd", "4c", 0, 0.8051, 0.25], ["Cl", "4c", 0, 0.2978, 0.25], ["Cl", "8f", 0, 0.0602, 0.6185], ["Cl", "8f", 0, 0.3266, 0.6105]], "relaxed_in": "r²SCAN+rVV10", "starting_structure": "a calculated one from the Alexandria database"}, "ground_state": {"method": "r²SCAN+rVV10", "program": "our DFT code", "energy_above_hull_meV_per_atom": 23, "magnetic_order": "none"}, "notes_on_the_results": {"notes": ["Within 1.5 eV of the Fermi level the density of states, per eV and atom and averaged over about 0.1 eV, is highest (2.08) at the lower end of that range. Within 1.5 eV of the Fermi level it is lowest (0.000) at the upper end of that range.", "The remaining notes are on the crystal's structure and ground state.", "In our runs, under 1% of the halogen-rich crystals that began from a measured structure were metals without moments. So the real crystal may distort, split its valences or take moments, and have a gap, though HSE06 seldom opened one in such a metal's own structure."]}, "run_times": {"this_property": ["Our DFT code, r²SCAN+rVV10 single point with density of states (16 atoms, 192 k-points, 1,176-point k-mesh for the density of states): 84 s on 16 vCPUs (Intel Xeon)."]}}